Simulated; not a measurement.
{"formula": "C5H10F2N2", "space_group": "C2/c", "property": "Bader charges", "method": {"name": "r²SCAN+rVV10, with Bader's analysis of the density", "program": "our DFT code", "known_error": "In our tests on over 100 crystals, our DFT code's and VASP's mean charges of an element differed by 0.01 e in the median, and by about 0.3 e at most, in perchlorates, where our DFT code's match a calculation with all the electrons."}, "notes": ["Sites are numbered by element in the order of the structure's list, and are given only where an element's atoms differ by 0.05 e or more.", "A Bader charge is not an oxidation state: in a salt it's usually smaller, and in an alloy it also counts how the atoms share the space.", "Our own script averages the atoms' charges, and gives any maximum of the density on a bond between two like atoms of a non-metal or metalloid to those atoms.", "The remaining notes are on the crystal's structure and ground state.", "In a crystal of molecules, the gap in r²SCAN+rVV10 was typically 35 to 45% narrower than by G₀W₀ in our tests."], "structure": {"cell": {"a": 10.07, "b": 5.993, "c": 10.168, "beta": 96.78}, "sites": [["C", "4e", 0, 0.0632, 0.25], ["C", "8f", 0.0561, 0.3004, 0.8068], ["C", "8f", 0.2009, 0.0119, 0.4047], ["H", "8f", 0.0168, 0.3272, 0.902], ["H", "8f", 0.1338, 0.4232, 0.7959], ["H", "8f", 0.1571, 0.0172, 0.4984], ["H", "8f", 0.2111, 0.4051, 0.0839], ["H", "8f", 0.2322, 0.1796, 0.3801], ["N", "8f", 0.1079, 0.0735, 0.7964], ["F", "8f", 0.0357, 0.2142, 0.1546]], "relaxed_in": "r²SCAN+rVV10", "starting_structure": "a measured one from the Crystallography Open Database"}, "values": {"mean_charges_e": {"C": 0.64, "H": 0.04, "N": -1.13, "F": -0.68}, "charges_of_unlike_sites_e": {"C1": 1.85, "C2": 0.35, "C3": 0.34}, "mean_basin_volumes_Å3": {"C": 7.2, "H": 6.5, "N": 11.2, "F": 14.3}}, "ground_state": {"method": "r²SCAN+rVV10", "program": "our DFT code", "energy_above_hull_meV_per_atom": 262, "magnetic_order": "none"}, "notes_on_the_results": {"notes": ["The remaining notes are on the crystal's structure and ground state.", "Its volume ends 7% smaller than in the measured structure from which it began. The calculation leaves out thermal and zero-point expansion."]}, "run_times": {"this_property": ["Our DFT code, r²SCAN+rVV10 single point with Bader charges (38 atoms, 128 k-points): 12 s on 16 vCPUs (AMD EPYC)."]}}